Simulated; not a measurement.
{"formula": "LaCuMgS3", "space_group": "P2_1/m", "property": "lattice thermal conductivity", "of": {"temperature_K": 600}, "method": {"name": "the phonons' Boltzmann equation with three-phonon, four-phonon and isotope scattering, and wave-like tunnelling between branches, on forces from r²SCAN", "program": "The DFT code, phono3py 4.13 and FourPhonon 1.3, with our own scripts for the force constants", "known_error": "In our tests near 300 K, some in PBEsol, crystals that were too anharmonic for this method or had imaginary modes came out at 0.3 to 4 times the measured value."}, "notes": ["The crystal is taken as perfectly ordered, and any mixing of its elements on one kind of site, as in a solid solution, would usually lower the conductivity, and greatly if their masses differ widely.", "An element's sites are numbered in the order in which the structure lists them.", "Wavevectors q are in the reciprocal axes of the conventional cell.", "The remaining notes are on the crystal's structure and ground state.", "r²SCAN puts Cu's and Ag's filled d levels too high, so such a compound's gap is typically 0.6 to 1.1 eV too narrow, and can close."], "caution": "Some of these results are doubtful; see the notes after them.", "values": {"conductivity_W_per_m_K": null}, "structure": {"cell": {"a": 7.75, "b": 3.856, "c": 8.383, "beta": 103.92}, "sites": [["La", "2e", 0.1933, 0.25, 0.2411], ["Cu", "2e", 0.0847, 0.25, 0.585], ["Mg", "2e", 0.662, 0.25, 0.1538], ["S", "2e", 0.1021, 0.25, 0.8639], ["S", "2e", 0.5645, 0.25, 0.8417], ["S", "2e", 0.7679, 0.25, 0.4789]], "relaxed_in": "r²SCAN", "starting_structure": "a calculated one from the Alexandria database"}, "ground_state": {"method": "r²SCAN", "program": "dft", "energy_above_hull_meV_per_atom": 38, "magnetic_order": "none"}, "notes_on_the_results": {"notes": ["The conductivity isn't settled, since at 600 K the calculated widths of its phonons are on average 9.0% of their frequencies, and we trust this perturbation theory only up to 8%. The fitted force constants give no imaginary phonon.", "The solution itself came to 1.21 W/(m K), as a mean over directions. That and the figures below may be far off, and count as no values. In our tests, crystals that were too anharmonic mostly came out at 0.4 to 0.9 times their measured conductivities, but CuI at 4 times. The force constants were fitted to the forces in 118 randomly displaced supercells, with Born charges found by perturbation theory with r²SCAN.", "By direction, the solution came to 0.89 W/(m K) along a, 1.58 along b and 1.21 along c, and its principal values are 0.84, 1.22 and 1.58. The lowest lies 9° from the normal to b and c.", "The heat capacity is 2.00 MJ/(m³ K). In displacements as large as classical thermal motion's, the cubic forces are 28% of the harmonic ones. The strongest bonds set that figure, which says little of a loosely held atom. Over all the modes, most of which carry little heat, the phonons' widths are on average 9.0% of their frequencies. Four-phonon collisions make 15% of the scattering of those that carry the heat.", "Half of the heat is carried by phonons below 43 cm⁻¹, and nine tenths below 142, in a spectrum that reaches 340. Half is carried by free paths of over 14 nm, in modes that hold 0.45% of the heat capacity. Half is carried by phonons that are faster than 2.6 km/s, and half by those that live longer than 5.0 ps. These medians follow whichever modes still carry the heat, so more scattering can raise them.", "By frequency, in steps of 20 cm⁻¹ from zero, the shares of the heat are 12, 29, 26, 10, 6, 3, 2, 2, 2 and 1%, with 5% above 200. By branch, counted from the lowest at each wavevector, the first 6 carry 25, 25, 25, 2, 2 and 2%, and the other 30 together 18%.", "These are the 8 modes with the largest shares of the heat on this mesh of 735 wavevectors, each with its number of equivalent wavevectors, its frequency, speed and lifetime, and their joint share: branch 3 at q = (1/7, 0, −1/7), ×2, 41 cm⁻¹, 5.2 km/s, 16 ps, 4.0%; branch 2 at q = (0, 0, 1/7), ×2, 17 cm⁻¹, 2.8 km/s, 55 ps, 3.9%; branch 1 at q = (0, 0, 1/7), ×2, 17 cm⁻¹, 2.8 km/s, 53 ps, 3.5%; branch 3 at q = (0, 1/15, 0), ×2, 33 cm⁻¹, 5.6 km/s, 12 ps, 3.2%; branch 3 at q = (1/7, 0, 0), ×2, 26 cm⁻¹, 4.0 km/s, 21 ps, 3.2%; branch 3 at q = (0, 1/15, 1/7), ×4, 43 cm⁻¹, 5.0 km/s, 7.5 ps, 2.9%; branch 1 at q = (1/7, 1/15, 0), ×4, 23 cm⁻¹, 2.6 km/s, 24 ps, 2.7%; branch 2 at q = (1/7, 1/15, 0), ×4, 25 cm⁻¹, 2.9 km/s, 20 ps, 2.7%. The modes nearest Γ also stand for the longer waves that the mesh misses, so their shares, and those of the lowest frequencies, depend on the mesh.", "It would be 15% higher without four-phonon scattering, the same with one isotope of each element, and the same by relaxation times, which treat every collision as resisting the flow. Tunnelling between modes gives 24% of it, or 0.29 W/(m K), which is left out of the shares of the heat above. Our own correction for the longest sound waves, which phono3py's mesh samples poorly, gives 12% of the conductivity. In grains of 100 nm, whose walls scatter every phonon, it is 1.01 W/(m K), or 83% as much. That includes 0.29 W/(m K) of tunnelling, which was calculated again with the walls' scattering added to the modes' widths. Of the heat in those grains, tunnelling aside, half is carried below 50 cm⁻¹ and nine tenths below 162, and the lowest three branches carry 68%. With tunnelling, the conductivity within such a grain is 0.71 W/(m K) along a, 1.41 along b and 0.93 along c. Tunnelling isn't calculated again for the mean values without four-phonon scattering and with one isotope of each element, but is held at 0.29 W/(m K).", "By the fitted force constants, the lowest optical mode at Γ is 69 cm⁻¹, moving the atoms mostly along a, with 55% of its kinetic energy on Cu, 27% on La and 17% on S (12% on S3); and the lowest mode of the waves that double the cell, at q = (1/2, 0, 1/2), is 36 cm⁻¹, with 54% of its kinetic energy on Cu and 34% on S (21% on S3). Under 40 cm⁻¹ the fit can be off by tens of cm⁻¹, and can hide a weak instability. A mode can be low because its atoms are heavy, so these shares needn't show which atom is held most loosely.", "At 600 K its phonons are strongly damped. Heat then also shifts their frequencies, which is left out, and can change the value by a third or more.", "A separate calculation of its harmonic spectrum, by frozen waves, found no imaginary mode at its own wavevectors."]}, "run_times": {"this_property": ["Drawing of randomly displaced supercells: 2 s on 4 vCPUs (AMD EPYC).", "r²SCAN single point, 94 runs: from 7 s (60 atoms, 4 k-points) to 32 s (60 atoms, 18 k-points) on 16 vCPUs, summing to 24 min.", "r²SCAN single point, 28 runs: from 18 s to 28 s (both of those: 36 atoms, 2×2×2 k-mesh) on 4 vCPUs, summing to 11 min.", "r²SCAN DFPT permittivity and Born charges with their ground state (12 atoms, 100 k-points, further k-points of its own for the field's response): 48 s on 16 vCPUs (AMD EPYC).", "phono3py and FourPhonon, phonon Boltzmann transport with three-phonon scattering and randomly sampled four-phonon processes, after a fit of force constants to given forces (12 atoms, 735 three-phonon q-points): 4.8 min on 16 vCPUs (AMD EPYC).", "Together these used 8.6 vCPU-hours."]}}